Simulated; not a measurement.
{"formula": "Gd3Al2", "space_group": "P4_2/mnm", "property": "Mössbauer parameters", "of": {"nucleus": "155Gd"}, "method": {"name": "r²SCAN", "program": "dft", "known_error": "In our tests its isomer shifts missed 17 measured ones by 0.02 mm/s on average, of a range of 0.7."}, "notes": ["The parameters are for atoms at rest. Velocities are for the γ ray of 86.5 keV. The coupling is eQVzz, for the ground level's tabulated quadrupole moment Q of +1270 mb (Stone, IAEA, INDC(NDS)-0833, 2021). A site's number counts its element's sites in the structure's order.", "The isomer shift is against a source in SmPd₃, from the density at the nucleus by a straight line that is fitted to the measured shifts of 17 sites. Thirteen of those sites are in closely related silicides, and none is in an oxide. In our tests on three metals, Vzz was 0.4 to 1.6 times the measured one.", "Spin–orbit coupling is left out, which can move the gradients at and beside Gd. In our tests it moved some heavy elements' by next to nothing, and Bi's in Bi₂Se₃ by over half.", "The gradients are those of the magnetic state, whose order, uneven filling of the orbitals or slight distortion can give a site a gradient or an asymmetry that the structure's symmetry forbids.", "The remaining notes are on the crystal's structure and ground state.", "r²SCAN can choose the wrong magnetic order in a metal."], "caution": "The crystal's structure or ground state is in some doubt; see the notes after the results.", "structure": {"cell": {"a": 8.37, "c": 7.574}, "sites": [["Gd", "4d", 0, 0.5, 0.25], ["Gd", "4f", 0.1493, 0.1493, 0], ["Gd", "4g", 0.2887, 0.7113, 0], ["Al", "8j", 0.3842, 0.3842, 0.1872]], "relaxed_in": "r²SCAN", "starting_structure": "a calculated one from the Open Quantum Materials Database"}, "values": {"sites": {"Gd1": {"isomer_shift_mm_per_s": 0.27, "quadrupole_coupling_mm_per_s": 2.28, "Vzz_1e21_V_per_m2": 5.17, "asymmetry": 0, "Vzz_axis": "along c (towards a neighbouring Gd)"}, "Gd2": {"isomer_shift_mm_per_s": 0.38, "quadrupole_coupling_mm_per_s": 2.19, "Vzz_1e21_V_per_m2": 4.98, "asymmetry": 0.62, "Vzz_axis": "at right angles to c"}, "Gd3": {"isomer_shift_mm_per_s": 0.29, "quadrupole_coupling_mm_per_s": 4.89, "Vzz_1e21_V_per_m2": 11.1, "asymmetry": 0.41, "Vzz_axis": "at right angles to c"}}, "mean_isomer_shift_mm_per_s": 0.32}, "ground_state": {"method": "r²SCAN", "program": "dft", "energy_above_hull_meV_per_atom": 0, "magnetic_order": "ferromagnetic"}, "notes_on_the_results": {"notes": ["No hyperfine field is given, since in our tests at Eu and Gd its contact part was 3 to 8 times the whole measured field.", "The remaining notes are on the crystal's structure and ground state.", "Learned potentials relaxed some other structures of this formula and put them higher, and DFT didn't calculate them, so one may still be lower."]}, "run_times": {"this_property": ["r²SCAN single point with electric field gradients, 2 runs (20 atoms, spin-polarised): 66 s (180 k-points) and 1.9 min (360 k-points) on 16 vCPUs (AMD EPYC)."]}}